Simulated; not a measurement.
{"formula": "BaSrSn", "space_group": "Pnma", "property": "relaxed structure and formation energy", "method": {"name": "r²SCAN", "program": "dft", "known_error": "On alloys and other crystals with few anions or none in our tests, it missed measured formation enthalpies by 0.05 eV per atom and volumes by 1.5% on average. Its competing phases and elements may have used one too. Put on one zero, their energies agreed within 0.13 meV per atom in nine of ten, but about one magnetic run in fifty ended in another state."}, "notes": ["A learned potential took the relaxation's first steps, and DFT finished it. No distortion of lower symmetry was looked for, except any that an order of spins or orbitals brings, so the crystal may be unstable against one.", "The values with spin–orbit coupling rest on a further run, with no atom moved. All the others leave it out.", "The hull is built from a list of measured and predicted phases of these elements, in the same method. Most of those were relaxed by a learned potential and then loosely by DFT, which in a few left the potential's cell as it was."], "caution": "Some of these results are doubtful; see the notes after them.", "values": {"formation_energy_eV_per_atom": -0.717, "energy_above_hull_meV_per_atom": 73, "cohesive_energy_eV_per_atom": 3.08, "band_gap_eV": 0.32, "gap_is_direct": false, "least_direct_gap_eV": 0.51, "density_g_per_cm3": 4.62, "volume_Å3_per_atom": 41.15, "magnetic_order": "none", "formation_energy_with_spin_orbit_eV_per_atom": -0.72, "band_gap_with_spin_orbit_eV": 0.31, "least_direct_gap_with_spin_orbit_eV": 0.5, "dimensions_of_bonding": 3, "is_polar": false, "nearest_neighbours_Å": {"Ba–Sn": 3.44, "Sr–Sn": 3.48}, "neighbours": {"Ba": "4 Sn (1 at 3.44, 2 at 3.50 and 1 at 3.58 Å), 6 Sr at 3.97 to 4.41 Å and 2 Ba at 4.28 Å", "Sr": "5 Sn (1 at 3.48, 2 at 3.59 and 2 at 4.19 Å), 6 Ba at 3.97 to 4.41 Å and 2 Sr at 4.38 Å", "Sn": "4 Ba (1 at 3.44, 2 at 3.50 and 1 at 3.58 Å) and 5 Sr (1 at 3.48, 2 at 3.59 and 2 at 4.19 Å)"}, "lowest_mixture_of_other_formulas": [{"formula": "BaSr3Sn2", "space_group": "Pmc2_1", "share_of_atoms": 0.667, "formation_energy_eV_per_atom": -0.768, "structure_is_from": "Alexandria"}, {"formula": "Ba2Sn", "space_group": "Pnma", "share_of_atoms": 0.333, "formation_energy_eV_per_atom": -0.769, "structure_is_from": "the Materials Project"}], "energy_above_that_mixture_meV_per_atom": 51}, "structure": {"cell": {"a": 8.239, "b": 5.645, "c": 10.618}, "sites": [["Ba", "4c", 0.1676, 0.25, 0.0782], ["Sr", "4c", 0.0168, 0.25, 0.6801], ["Sn", "4c", 0.2336, 0.25, 0.3985]], "relaxed_in": "r²SCAN", "before_relaxation": {"source": "a calculated one from the Open Quantum Materials Database", "space_group": "Pnma", "cell": {"a": 8.178, "b": 5.644, "c": 10.631}, "sites": [["Ba", "4c", 0.1702, 0.25, 0.0766], ["Sr", "4c", 0.0193, 0.25, 0.6838], ["Sn", "4c", 0.2312, 0.25, 0.3969]]}}, "notes_on_the_results": {"notes": ["With a gap as narrow as this crystal's, r²SCAN can put the wrong valley lowest, as it does in Ge.", "The formation energy is relative to bcc Ba, fcc Sr (ferromagnetic in r²SCAN, unlike the real metal; the moments lower it by about 8 meV per atom) and grey Sn.", "The crystal lies 73 meV per atom above another structure of this formula, one built by analogy with a form of BaCaSn, in space group Pnma too but with its atoms arranged differently. That structure has a formation energy of −0.791 eV per atom and 41.5 Å³ per atom, and is listed with 12 atoms in its primitive cell. On its own mesh of k-points, that structure's gap is 0.3 eV in r²SCAN (a full calculation, which looks between those k-points, may find it up to 1 eV narrower, or closed).", "No moments survive from a start with parallel spins.", "The band gap is indirect, from a point near k = (0, 0.1, 0) to a point near k = (0, 0.37, 0). At their nearest, the two edges' k-points lie 0.29 Å⁻¹ apart. The least direct gap lies at a point near k = (0, 0.1, 0). Here k is in the reciprocal axes of the conventional cell.", "In r²SCAN, a gap as narrow as this crystal's is often half the real one, or less."]}, "run_times": {"relaxation_and_ground_state": ["The learned potential PET-MAD, first guess at the structure, which DFT may not use (12 atoms): 12 s on 4 vCPUs (Intel Xeon).", "r²SCAN single point, 4 runs (12 atoms): from 9 s (45 k-points, light settings) to 23 s (24 k-points, spin-polarised) on 4 vCPUs (AMD EPYC), summing to 67 s.", "r²SCAN relaxation, 2 runs (12 atoms): 12 s (90 k-points, 2 steps) and 15 s (54 k-points, 7 steps) on 16 vCPUs (AMD EPYC).", "r²SCAN single point with band energies (12 atoms, 48 k-points, bands at 85 k-points): 16 s on 16 vCPUs (AMD EPYC).", "r²SCAN single point with band energies (12 atoms, 48 k-points, bands at 15 k-points): 22 s on 4 vCPUs (AMD EPYC).", "r²SCAN+SOC single point with band energies (12 atoms, 45 k-points, bands at 15 k-points): 26 s on 16 vCPUs (AMD EPYC).", "Together these used 25 vCPU-minutes."]}}